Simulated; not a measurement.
{"formula": "NH4La(C2O4)2", "space_group": "P2_1/c", "property": "relaxed structure and formation energy", "method": {"name": "r²SCAN+rVV10", "program": "dft", "known_error": "On molecular and organic crystals with hydrogen in our tests, none with a Hubbard U, it put 14 formation energies 0.1 eV per atom below their measured enthalpies, and made volumes 5% too small, on average. Its competing phases and elements may have used any of our builds. Put on one zero, their energies agreed within 0.13 meV per atom in nine of ten, but about one magnetic run in fifty ended in another state."}, "notes": ["The hull is built from a list of measured and predicted phases of these elements, in the same method. Most of those were relaxed by a learned potential and then loosely by DFT, which in a few left the potential's cell as it was.", "The formation energy leaves out zero-point energy, which matters with so much hydrogen, and in our tests those of compounds rich in N–H bonds lay 0.06 to 0.19 eV per atom below their measured enthalpies.", "A label such as H1 counts that element's sites, in the structure's order.", "Our list of phases has no other structure of this formula, so none was compared.", "The gap in r²SCAN+rVV10 is typically 20 to 30% too narrow, by our tests."], "structure": {"cell": {"a": 5.452, "b": 15.59, "c": 8.844, "beta": 89.61}, "sites": [["N", "4e", 0.0867, 0.1311, 0.318], ["H", "4e", 0.0202, 0.6343, 0.2772], ["H", "4e", 0.0165, 0.6059, 0.0938], ["H", "4e", 0.1446, 0.1919, 0.3475], ["H", "4e", 0.2372, 0.0933, 0.2991], ["La", "4e", 0.4265, 0.5988, 0.6866], ["C", "4e", 0.0943, 0.0297, 0.9623], ["C", "4e", 0.3302, 0.7254, 0.3863], ["C", "4e", 0.4005, 0.5279, 0.0394], ["C", "4e", 0.4323, 0.2374, 0.5435], ["O", "4e", 0.042, 0.0648, 0.8399], ["O", "4e", 0.2383, 0.7342, 0.7785], ["O", "4e", 0.2463, 0.6573, 0.4427], ["O", "4e", 0.241, 0.561, 0.9563], ["O", "4e", 0.2954, 0.0379, 0.0307], ["O", "4e", 0.3445, 0.2238, 0.9317], ["O", "4e", 0.3465, 0.1706, 0.6022], ["O", "4e", 0.4169, 0.5357, 0.1806]], "relaxed_in": "r²SCAN+rVV10", "before_relaxation": {"source": "a calculated one from the Materials Project", "space_group": "P2_1/c", "cell": {"a": 5.885, "b": 15.956, "c": 8.89, "beta": 92.09}, "sites": [["N", "4e", 0.0522, 0.1327, 0.3381], ["H", "4e", 0.0466, 0.6368, 0.2612], ["H", "4e", 0.0505, 0.6111, 0.0759], ["H", "4e", 0.1207, 0.1911, 0.3653], ["H", "4e", 0.1829, 0.091, 0.3263], ["La", "4e", 0.4243, 0.5996, 0.6786], ["C", "4e", 0.0807, 0.0283, 0.9555], ["C", "4e", 0.3369, 0.7271, 0.3779], ["C", "4e", 0.4048, 0.5251, 0.0387], ["C", "4e", 0.4406, 0.2373, 0.5472], ["O", "4e", 0.0004, 0.0673, 0.8427], ["O", "4e", 0.2491, 0.7321, 0.7687], ["O", "4e", 0.2576, 0.6594, 0.4303], ["O", "4e", 0.259, 0.5616, 0.9528], ["O", "4e", 0.2875, 0.0303, 0.0043], ["O", "4e", 0.3558, 0.2242, 0.9335], ["O", "4e", 0.361, 0.1716, 0.6049], ["O", "4e", 0.4109, 0.5257, 0.1814]]}}, "values": {"formation_energy_eV_per_atom": -1.469, "energy_above_hull_meV_per_atom": 50, "cohesive_energy_eV_per_atom": 5.47, "band_gap_eV": 3.56, "gap_is_direct": false, "least_direct_gap_eV": 3.59, "density_g_per_cm3": 2.94, "volume_Å3_per_atom": 10.44, "magnetic_order": "none", "dimensions_of_bonding": 3, "is_polar": false, "nearest_neighbours_Å": {"N–H": 1.02, "C–O": 1.25, "La–O": 2.48}, "neighbours": {"N": "4 H (1 at 1.02, 2 at 1.03 and 1 at 1.04 Å)", "H1, H2 and H3": "1 N at 1.03 to 1.04 Å, facing 1 O at 1.86 to 1.95 Å (N–H···O 158 to 171°)", "H4": "1 N at 1.02 Å, facing 1 O at 2.10 Å (N–H···O 162°)", "La": "10 O at 2.48 to 2.95 Å", "C1, C2, C3 and C4": "2 O at 1.25 to 1.26 Å (125 to 127° apart) and 1 C at 1.53 to 1.55 Å", "O1": "1 C at 1.25 Å and 2 La at 2.62 and 2.95 Å", "O2, O3, O4, O6, O7 and O8": "1 C at 1.25 to 1.26 Å and 1 La at 2.48 to 2.65 Å", "O5": "1 C at 1.26 Å and 2 La at 2.62 and 2.64 Å"}, "shortest_distances_of_other_pairs_Å": {"La–C": 3.11}, "lowest_mixture_of_other_formulas": [{"formula": "NH4HCO3", "space_group": "Pccn", "share_of_atoms": 0.417, "formation_energy_eV_per_atom": -0.965, "structure_is_from": "the Materials Project"}, {"formula": "La2(CO3)3", "space_group": "I2_13", "share_of_atoms": 0.389, "formation_energy_eV_per_atom": -2.474, "structure_is_from": "our own calculations"}, {"formula": "CO2", "space_group": "Pa-3", "share_of_atoms": 0.083, "formation_energy_eV_per_atom": -1.384, "structure_is_from": "the Materials Project"}, {"formula": "C3H3O3N3", "space_group": "C2/c", "share_of_atoms": 0.056, "formation_energy_eV_per_atom": -0.711, "structure_is_from": "the Materials Project"}, {"formula": "C", "share_of_atoms": 0.056}], "energy_above_that_mixture_meV_per_atom": 50}, "notes_on_the_results": {"notes": ["DFT reaches this structure both by itself and after a learned potential has taken the relaxation's first steps. No distortion of lower symmetry was looked for, except any that an order of spins or orbitals brings, so the crystal may be unstable against one.", "Through its 10 O, La shares an edge with 1 La, and corners with 2 La. That count leaves out N and C.", "The formation energy is relative to N₂ molecules, H₂ molecules, double hcp La, graphite and O₂ molecules.", "No moments survive from a start with parallel spins.", "The band gap is indirect, from the zone-boundary point k = (0.5, 0.5, 0) to the zone-boundary point k = (0.5, 0.5, 0.5). The least direct gap lies at the zone-boundary point k = (0.5, 0, 0). Here k is in the reciprocal axes of the conventional cell."]}, "run_times": {"relaxation_and_ground_state": ["The learned potential PET-MAD, first guess at the structure, which DFT may not use (72 atoms): 20 s on 4 vCPUs (Intel Xeon).", "r²SCAN+rVV10 single point, 2 runs (72 atoms, 12 k-points, spin-polarised): 13 to 20 s each on 16 vCPUs (AMD EPYC).", "r²SCAN+rVV10 relaxation, 4 runs (72 atoms): from 21 s (8 k-points, 7 steps) to 31 s (12 k-points, 10 steps) on 16 vCPUs (AMD EPYC), summing to 98 s.", "r²SCAN+rVV10 single point with band energies, 2 runs (72 atoms, 12 k-points): 22 s (bands at 26 k-points) and 30 s (bands at 47 k-points) on 16 vCPUs (AMD EPYC).", "Together these used 50 vCPU-minutes."]}}